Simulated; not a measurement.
{"what": "The passage of one NH₃ molecule from the gas through graphene with a six-atom hole (one ring).", "series": ["Gases through graphene with a six-atom hole (one ring) (the gas changes)", "NH₃ through openings in graphene (the opening changes)", "NH₃ through sheets with a six-atom hole (one ring) (the sheet changes)"], "method": "Plane-wave PAW DFT in VASP 6.6.1, with Gaussian smearing of 0.05 eV, and a correction of the energy for the cell's dipole. Structures, and every value that names no other method, are from r²SCAN+rVV10 on a shifted 2×2 k-mesh, at its own lattice constant. Structures, paths and vibrations are on quicker settings (450 eV, coarser grids and softer datasets), and the values under energies are single points at 500 eV. At each minimum and top the next lower total moment was tried too. So was the next higher, if the free guest and the empty sheet have that much, if moments were opposed, or if the gap for turning a spin was under 1.2 eV. Where a low-lying state had two or more unpaired electrons on separate atoms, one start with those opposed was tried as well. The values of HSE06+D3(BJ), rev-vdW-DF2, RPBE+D3(0) are single points at those structures, from r²SCAN+rVV10's lowest spin state and any of another total within 0.4 eV, and not their own minima or saddles. D3 is added by the library dftd3, with no three-body term. Each value under energies includes the change that r²SCAN+rVV10 gave on a shifted 4×4 k-mesh. The periodic cell is neutral, with one guest, and the sheet free-standing, with no substrate or field. Spin is collinear, with no spin–orbit coupling. Energies are static, with no zero-point or thermal terms, except where they say so.", "search": "The learned potential PET-MAD-S 1.6 proposed the structures. It relaxed the gas from 36 random places and turns within the sheet, each at a fixed height and within 3.0 Å of the defect's middle, and from ten above it. From 0 of the lowest of those in which the gas and the sheet stayed whole, it pulled the gas out to both sides, which gave no whole way through. For its well, r²SCAN+rVV10 also relaxed the gas from just over that middle, in two turns. Minima were relaxed in r²SCAN+rVV10 with every atom free and the cell fixed. No way was tried on which the gas comes out in pieces or changes atoms with the sheet, and reactions weren't searched for, so a lower route or minimum may exist.", "lab_check": "This kind missed four of its five marks against measurements, in r²SCAN+rVV10, one of them only for want of two rates. The barriers out of bilayer silica's cage for Ar, Kr and Xe are 1% under, 11% over and 22% over those that we infer from release temperatures on Ru (Zhong et al., Adv. Funct. Mater. 29, 1806583), so their rise from Ar to Xe is 57% too steep. Ten wells on graphene are 19% deeper in all than values scaled from graphite's, and neon's twice as deep. Three wells' heights are within 4%. Of twelve measured limits on rates through perfect sheets, ten are met, and for two we have no rate. We found no measured barrier for a known vacancy, boundary or hole, so those are unchecked.", "known_errors": "The search can miss a lower path or minimum. Eight random cases were searched again, harder and from another seed: seven gave the same within 2 meV, and one a top 16% higher. In cells 1.8 times as large, three cases on graphene and h-BN had tops and wells within 7%. The other functionals are at the main one's lattice constant, so part of their spread is strain. In graphene and h-BN, RPBE gains about 0.8 eV for each Å by which the sheet's bonds lengthen in all, which can be most of a low barrier, and rev-vdW-DF2 a third of that. On the chalcogenides that turns the relaxations' noise into up to 0.01 eV, or all of helium's well. ", "definitions": "Energies count from the free, relaxed gas and the empty sheet, unless they say otherwise. The path runs from above the sheet to below it. A height is that of the gas's centre of mass over the sheet's middle plane, as that lies about the opening. A well is a minimum in which the gas is whole, and none of its atoms lies within 1.2 times their covalent radii's sum of one of the sheet's. A minimum that fails that test counts as bonded, but for a noble gas's. The energy that is simply called the well's is that of the lowest before the path's first hump, or where the faces are alike, of any deeper one after its last, whose mirror image would come first. One within the opening is any between the first and last humps, and can lie outside the sheet. The contacts are the shortest, and the tightest for the atoms' covalent radii, and needn't be whole shells. An element's widening is the mean move, away from the gas and within the sheet's plane, of its atom that is nearest to the gas and any up to 0.3 Å further. A tilt is the angle of the line from its N to the mean of its H from the upward normal.", "empty_sheet": {"cell": "C66", "lattice_constant_A": 2.456, "faces_are_alike": true, "widest_straight_channel_radius_to_the_nuclei_A": 2.92, "buckling_A": 0.0, "cell_moment_muB": 0, "largest_opposed_moments_in_the_atoms'_spheres_muB": {"r²SCAN+rVV10": [0.58, -0.58], "HSE06+D3(BJ)": [0.58, -0.58], "rev-vdW-DF2": [0.51, -0.51], "RPBE+D3(0)": [0.52, -0.52]}, "about": "It was relaxed from the lowest form that an earlier search, in our DFT code, had found from starts near the plain cut. One whose atoms have hopped to other sites could be lower.", "largest_move_as_the_opening_relaxed_A": 0.09}, "free_gas": {"bonds_A": ["N–H 1.015", "N–H 1.015", "N–H 1.015"], "moment_muB": 0}, "outcome": "There is no barrier to give, as the learned potential found no way on which the gas came through whole and left the sheet's atoms in their places. DFT didn't test that. The search met a minimum in which the gas has broken, 7.82 eV under the free gas in r²SCAN+rVV10, which includes any change in the sheet's own form. The barrier to that wasn't calculated.", "energies": {"well_over_the_free_gas_eV": {"r²SCAN+rVV10": -0.215, "HSE06+D3(BJ)": -0.19, "rev-vdW-DF2": -0.193, "RPBE+D3(0)": -0.185}, "bonded_minimum_over_the_free_gas_eV": {"r²SCAN+rVV10": -7.82, "HSE06+D3(BJ)": -8.27, "rev-vdW-DF2": -8.45, "RPBE+D3(0)": -8.12}}, "agreement": {"well_over_the_free_gas": "The 4 functionals span 0.030 eV (14% of r²SCAN+rVV10's value), and agree on the sign."}, "well": {"height_A": 1.87, "from_the_axis_A": 0.17, "tilt_degrees": 103, "own_bonds_A": ["N–H 1.017", "N–H 1.017", "N–H 1.016"], "closest_contacts_A": ["N to C 3.29", "N to C 3.37", "H to C 2.99", "H to C 3.00", "N to C 3.42", "H to C 3.06"], "bader_charge_e": 0.01, "largest_move_of_a_sheet_atom_A": 0.03, "cell_moment_muB": 0, "largest_opposed_moments_in_the_atoms'_spheres_muB": {"r²SCAN+rVV10": [0.59, -0.58], "HSE06+D3(BJ)": [0.58, -0.58], "rev-vdW-DF2": [0.52, -0.52], "RPBE+D3(0)": [0.53, -0.52]}}, "bonded_minimum": {"height_A": 0.0, "from_the_axis_A": 1.43, "tilt_degrees": 90, "own_bonds_A": ["N–H 2.559", "N–H 1.006", "N–H 2.558"], "closest_contacts_A": ["N to C 1.45", "N to C 1.45", "H to C 1.08", "H to C 1.08"], "bader_charge_e": -0.64, "largest_move_of_a_sheet_atom_A": 0.26, "cell_moment_muB": 0, "largest_opposed_moments_in_the_atoms'_spheres_muB": {"r²SCAN+rVV10": [0.55, -0.55], "HSE06+D3(BJ)": [0.55, -0.55], "rev-vdW-DF2": [0.5, -0.51], "RPBE+D3(0)": [0.51, -0.51]}}, "structures": {"about": "Cartesian positions in Å, from r²SCAN+rVV10, of the guest and then of 24 of the sheet's atoms about its way.", "cell": [[14.737, 0.0, 0.0], [-7.368, 12.762, 0.0], [0.0, 0.0, 14.0]], "empty": ["C -1.22 3.55 0.00", "C 0.00 2.92 0.00", "C 2.46 -2.83 0.00", "C 2.53 -1.46 0.00", "C 2.53 1.46 0.00", "C 3.68 0.71 0.00", "C 1.22 3.55 0.00", "C 2.46 2.83 0.00", "C 3.68 -0.71 0.00", "C -3.69 -3.55 0.00", "C -4.92 -1.42 0.00", "C -4.92 1.42 0.00", "C -3.68 0.71 0.00", "C -1.23 -4.97 0.00", "C -2.46 -2.83 0.00", "C -1.22 -3.55 0.00", "C -3.68 -0.71 0.00", "C -2.53 -1.46 0.00", "C -2.53 1.46 0.00", "C -3.69 3.55 0.00", "C -2.46 2.83 0.00", "C 1.23 -4.97 0.00", "C 0.00 -2.92 0.00", "C 1.22 -3.55 0.00"], "well": ["N -0.22 -0.09 1.88", "H -0.04 0.83 2.27", "H 0.50 -0.71 2.21", "H -0.08 0.00 0.87", "C -1.23 3.55 -0.01", "C 0.00 2.93 -0.01", "C 2.46 -2.83 0.00", "C 2.53 -1.46 0.00", "C 2.53 1.46 0.00", "C 3.68 0.71 0.01", "C 1.22 3.55 0.00", "C 2.46 2.83 0.00", "C 3.68 -0.71 0.00", "C -3.69 -3.55 -0.01", "C -4.92 -1.42 -0.01", "C -4.92 1.42 0.00", "C -3.68 0.71 -0.01", "C -1.23 -4.97 0.00", "C -2.46 -2.83 -0.02", "C -1.23 -3.55 -0.01", "C -3.68 -0.71 -0.02", "C -2.53 -1.46 -0.03", "C -2.53 1.46 -0.02", "C -3.69 3.55 0.00", "C -2.46 2.83 -0.01", "C 1.23 -4.97 0.00", "C 0.00 -2.93 -0.02", "C 1.22 -3.55 -0.01"], "bonded_minimum": ["N -0.86 1.48 0.00", "H 1.60 0.77 0.00", "H -0.35 0.61 0.00", "H -1.47 -1.00 0.00", "C -1.30 3.65 0.00", "C -0.22 2.78 0.00", "C 2.46 -2.82 0.00", "C 2.56 -1.46 0.00", "C 2.50 1.38 0.00", "C 3.71 0.71 0.00", "C 1.10 3.42 0.00", "C 2.40 2.77 0.00", "C 3.71 -0.72 0.00", "C -3.69 -3.57 0.00", "C -4.85 -1.40 0.00", "C -4.80 1.44 0.00", "C -3.51 0.75 0.00", "C -1.25 -5.00 0.00", "C -2.47 -2.86 0.00", "C -1.24 -3.57 0.00", "C -3.59 -0.69 0.00", "C -2.45 -1.47 0.00", "C -2.30 1.58 0.00", "C -3.73 3.61 0.00", "C -2.51 2.96 0.00", "C 1.21 -4.96 0.00", "C -0.01 -2.95 0.00", "C 1.22 -3.54 0.00"]}, "run_times": ["r²SCAN+rVV10 relaxations of the perfect sheet's unit in VASP, at eight lattice constants (2 atoms): 292 s on 8 vCPUs (AMD EPYC).", "r²SCAN+rVV10 relaxation in VASP, with any trials of other spin states, 6 runs (66 to 70 atoms): 1,632 to 6,521 s each on 16 vCPUs (AMD EPYC).", "r²SCAN+rVV10 relaxation in VASP, with any trials of other spin states (4 atoms): 164 s on 8 vCPUs (AMD EPYC).", "a search for resting places and paths, by the learned potential PET-MAD-S 1.6 (70 atoms): 308 s on 8 vCPUs (Intel Xeon).", "single points in VASP, with any trials of other spin states, by r²SCAN+rVV10, rev-vdW-DF2, RPBE+D3(0), 3 runs (66 to 70 atoms): 6,444 to 9,180 s each on 16 vCPUs (AMD EPYC, Intel Xeon).", "single points in VASP, with any trials of other spin states, by r²SCAN+rVV10, HSE06+D3(BJ), 3 runs (66 to 70 atoms): 2,584 to 4,657 s each on 32 vCPUs (AMD EPYC).", "the guest's vibrations by finite differences, in r²SCAN+rVV10, in VASP (4 atoms): 1,007 s on 8 vCPUs (AMD EPYC).", "single points in VASP, with any trials of other spin states, by r²SCAN+rVV10, rev-vdW-DF2, RPBE+D3(0) (4 atoms): 171 s on 8 vCPUs (AMD EPYC).", "single points in VASP, with any trials of other spin states, by r²SCAN+rVV10, HSE06+D3(BJ) (4 atoms): 160 s on 8 vCPUs (AMD EPYC).", "single points in VASP, with any trials of other spin states, by r²SCAN+rVV10 (4 atoms): 69 s on 8 vCPUs (AMD EPYC)."]}